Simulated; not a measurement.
{"formula": "Rb3InO3", "space_group": "C2/m", "property": "refractive index and optical absorption", "method": {"name": "r²SCAN by independent particles, moved to HSE06's gap, without excitons, local fields, phonons or spin–orbit coupling", "program": "dft", "known_error": "In our tests on 54 crystals with direct gaps over 1.2 eV, it missed the refractive index measured below the gap by 3% on average, while Abbe numbers were about a quarter too high, and absorption near the edge was often only half the measured."}, "notes": ["The onsets share the error of HSE06's gap. In our tests on 31 oxides and halides of Zn, Cd, Ga, In, Ge, Sn or Sb, HSE06's gap was nearly always narrower than the measured one, by 0.55 eV on average.", "The remaining notes are on the crystal's structure and ground state.", "The gap of an oxide of Zn, Cd, In or tetravalent Sn in r²SCAN is often half the real one."], "caution": "The crystal's structure or ground state is in some doubt; see the notes after the results.", "structure": {"cell": {"a": 7.634, "b": 11.87, "c": 6.969, "beta": 100.96}, "sites": [["Rb", "4g", 0, 0.1943, 0], ["Rb", "4h", 0, 0.2584, 0.5], ["Rb", "4i", 0.3675, 0, 0.1472], ["In", "4i", 0.1783, 0, 0.6475], ["O", "4i", 0.0974, 0, 0.338], ["O", "8j", 0.1969, 0.3584, 0.2298]], "relaxed_in": "r²SCAN", "starting_structure": "a calculated one from the Materials Project"}, "values": {"refractive_index_at_long_wavelengths": 1.73, "electronic_permittivity": 3.01, "refractive_index_at_589_nm": 1.78, "refractive_index_at_589_nm_by_polarisation": {"at 37° from a": 1.74, "along b": 1.79, "at 48° from c": 1.8}, "birefringence_at_long_wavelengths": 0.055, "birefringence_at_589_nm": 0.065, "abbe_number": 21, "onset_of_direct_absorption_at_1_per_μm_eV": 3.54, "onset_above_band_gap_eV": 0.13, "onset_of_direct_absorption_at_10_per_μm_eV": 4.16, "direct_absorption_at_589_nm_per_μm": 0, "efficiency_of_an_ideal_solar_cell_0.5_μm_thick_by_direct_absorption_percent": 1.1}, "ground_state": {"method": "r²SCAN", "program": "dft", "energy_above_hull_meV_per_atom": 8, "magnetic_order": "none"}, "notes_on_the_results": {"notes": ["Every transition is moved up by 0.95 eV, which makes the least direct gap 3.42 eV, as in HSE06. That is also its band gap.", "The transition across r²SCAN's least direct gap, at Γ, is forbidden or nearly so: its Kane energy 2|p|²/m is under 0.01 eV. The first transition at that point whose mean Kane energy is 1 eV or more lies 0.12 eV higher.", "Some polarisation reaches 1 per μm at 3.53 eV, and at 3.71 eV all of them do, a spread of 0.18 eV. The first polarisation lies at 40° from a and the last at 31° from c, 88° apart.", "Up to 10 eV, the mean ε₂, smoothed by 0.1 eV, has peaks of 1.5 at 4.9 eV, 2.2 at 6.8 eV, 2.2 at 7.4 eV and 2.2 at 8.7 eV.", "The remaining notes are on the crystal's structure and ground state.", "The crystal lies 8 meV per atom above another structure of this formula, one from the Materials Project in space group P2_1/c."]}, "run_times": {"this_property": ["HSE06 single point with band energies (14 atoms, 30 k-points, bands at 4 k-points): 25 s on 16 vCPUs (Intel Xeon).", "r²SCAN single point with independent-particle optics (14 atoms, 60 k-points, 30-point k-mesh for the optics, 117 bands, k·p interpolation between the k-points): 1.7 min on 4 vCPUs (Intel Xeon).", "r²SCAN single point with independent-particle optics (14 atoms, 60 k-points, 1 k-point for the optics, 24 empty bands): 42 s on 4 vCPUs (Intel Xeon).", "Together these used 16 vCPU-minutes."]}}